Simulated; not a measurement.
{"formula": "Sr6Ca7", "space_group": "R-3m", "property": "orbital make-up of the electronic states", "method": {"name": "r²SCAN, with Löwdin's projections of the states", "program": "our DFT code", "known_error": "In our tests on 61 crystals, our DFT code and VASP agreed within 0.05 eV on a centre and 1 point on a share nine times in ten, but another choice of orbitals often changes a share by 10 to 60% of itself, and typically moves a centre by 0.1 eV, or by 0.3 for an early metal's d and 0.7 for a metal's p."}, "notes": ["Our DFT code projects the states on free atoms' orbitals, made orthogonal by Löwdin's method, and our own script averages over energy, so counts and shares are approximate.", "Densities of states are of both spins, and are converged to about 5%, except beside narrow peaks and in dips. Those at the Fermi level are averaged over about 0.1 eV, so beside a steep edge they take in its tail.", "The rest of the states lies in shells that aren't named, such as most elements' outer s, or in no orbital, as between the atoms. Most metals' empty p shells aren't projected on, so their neighbours' counts and shares take in part of that weight.", "The empty d shells of Sr and Ca are projected on for the shares, and not for the counts.", "The d shells of Sr and Ca are wide enough to take in part of the neighbours' states, so their weight at the Fermi level can be too high."], "caution": "The crystal's structure or ground state is in some doubt; see the notes after the results.", "structure": {"cell": {"a": 7.51, "c": 40.378}, "sites": [["Sr", "6c", 0, 0, 0.1676], ["Sr", "6c", 0, 0, 0.3498], ["Sr", "6c", 0, 0, 0.452], ["Ca", "3a", 0, 0, 0], ["Ca", "18h", 0.1662, 0.8338, 0.7431]], "relaxed_in": "r²SCAN", "starting_structure": "a calculated one from the Alexandria database"}, "values": {"states_at_the_fermi_level_per_eV_per_atom": 0.59, "mean_states_per_eV_per_atom_in_ranges_from_the_fermi_level": {"−1.5 to 0 eV": 0.83, "−0.3 to 0 eV": 0.96, "0 to 0.3 eV": 0.78, "0 to 1.5 eV": 1.65}, "shares_at_the_fermi_level_percent": {"Sr 4d": 41, "Ca 3d": 35, "the rest": 24}, "states_at_the_fermi_level_per_eV_per_atom_of_its_element": {"Sr 4d": 0.52, "Ca 3d": 0.39}}, "ground_state": {"method": "r²SCAN", "program": "our DFT code", "energy_above_hull_meV_per_atom": 7, "magnetic_order": "ferromagnetic", "kind_of_order_is_decided_in_this_method": false}, "notes_on_the_results": {"notes": ["This analysis names no shell of its elements.", "Within 1.5 eV of the Fermi level the density of states, per eV and atom and averaged over about 0.1 eV, is highest (2.39) at +1.25 eV. Within 1.5 eV of the Fermi level it is lowest (0.53) at +0.05 eV.", "The remaining notes are on the crystal's structure and ground state.", "The magnetic order is undecided, since no other order was obtained on this structure. DFT often gives a metal weak moments that the real one lacks, so this one's may not be real.", "A distortion to a lower symmetry shifts atoms by up to 0.03 Å, which is averaged out in the structure that is given."]}, "run_times": {"this_property": ["Our DFT code, r²SCAN single point with density of states, 2 runs (13 atoms, 6×6×6 k-mesh, 10×10×10 k-mesh for the density of states, spin-polarised): 9.8 to 12 min each on 16 vCPUs (AMD EPYC)."]}}